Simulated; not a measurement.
{"formula": "Sc6FeAs2", "space_group": "P-62m", "property": "Bader charges", "method": {"name": "r²SCAN, with Bader's analysis of the density", "program": "our DFT code", "known_error": "In our tests on over 100 crystals, our DFT code's and VASP's mean charges of an element differed by 0.01 e in the median, and by about 0.3 e at most, in perchlorates, where our DFT code's match a calculation with all the electrons."}, "notes": ["Sites are numbered by element in the order of the structure's list, and are given only where an element's atoms differ by 0.05 e or more.", "A Bader charge is not an oxidation state: in a salt it's usually smaller, and in an alloy it also counts how the atoms share the space.", "Our own script averages the atoms' charges, and gives any maximum of the density on a bond between two like atoms of a non-metal or metalloid to those atoms.", "Electrons between the atoms, as in an electride, count as an atom's unless the density has a maximum there.", "The remaining notes are on the crystal's structure and ground state.", "r²SCAN puts the magnetic metals Cr, Fe and Co too low in energy beside many of their compounds, so one that has been made can seem unstable, most of all where that element is among its competing phases.", "r²SCAN can give a metal moments that are too large, or that the real one lacks, and can choose the wrong order."], "values": {"mean_charges_e": {"Sc": 1.28, "Fe": -3.39, "As": -2.15}, "charges_of_unlike_sites_e": {"Sc1": 1.33, "Sc2": 1.23}, "mean_basin_volumes_Å3": {"Sc": 13.4, "Fe": 35.2, "As": 31.9}}, "structure": {"cell": {"a": 7.317, "c": 3.876}, "sites": [["Sc", "3f", 0.4022, 0, 0], ["Sc", "3g", 0.7546, 0, 0.5], ["Fe", "1a", 0, 0, 0], ["As", "2d", "1/3", "2/3", 0.5]], "relaxed_in": "r²SCAN", "starting_structure": "a calculated one, made by putting other elements into a structure from the Materials Project or the Crystallography Open Database and relaxing it with the learned potential PET-OMat"}, "ground_state": {"method": "r²SCAN", "program": "our DFT code", "energy_above_hull_meV_per_atom": 23, "magnetic_order": "ferromagnetic"}, "run_times": {"this_property": ["Our DFT code, r²SCAN single point with Bader charges (9 atoms, 768 k-points, spin-polarised): 43 s on 16 vCPUs (AMD EPYC)."]}}